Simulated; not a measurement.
{"formula": "Y2CuAl8", "space_group": "P4/mmm", "property": "electric field gradients and quadrupole couplings", "method": {"name": "r²SCAN", "program": "dft", "known_error": "In our tests on 74 crystals, 83 quadrupole couplings of various elements lay typically 10% from the measured ones, and within 25% four times in five, though small ones can be far off."}, "notes": ["The gradients are for atoms at rest. Vzz is the tensor's principal value of largest size. A coupling is the size of eQVzz/h, for the isotope's tabulated quadrupole moment Q (Stone, IAEA, INDC(NDS)-0833, 2021). A site's number counts its element's sites in the structure's order."], "caution": "Some of these results are doubtful; see the notes after them.", "values": {"sites": {"Y": {"Vzz_1e21_V_per_m2": null}, "Cu": {"Vzz_1e21_V_per_m2": 0.56, "asymmetry": 0.0, "Vzz_axis": "along c", "isotope": "63Cu", "quadrupole_coupling_size_MHz": 2.99, "highest_NQR_line_MHz": 1.5}, "Al1": {"Vzz_1e21_V_per_m2": 2.44, "asymmetry": 0.05, "isotope": "27Al", "quadrupole_coupling_size_MHz": 8.64, "highest_NQR_line_MHz": 2.59}, "Al2": {"Vzz_1e21_V_per_m2": 1.91, "asymmetry": 0.0, "isotope": "27Al", "quadrupole_coupling_size_MHz": 6.78, "highest_NQR_line_MHz": 2.03}, "Al3": {"Vzz_1e21_V_per_m2": 2.78, "asymmetry": 0.09, "isotope": "27Al", "quadrupole_coupling_size_MHz": 9.86, "highest_NQR_line_MHz": 2.95}}}, "structure": {"cell": {"a": 4.269, "c": 11.014}, "sites": [["Y", "2g", 0, 0, 0.3102], ["Cu", "1a", 0, 0, 0], ["Al", "2e", 0, 0.5, 0.5], ["Al", "2h", 0.5, 0.5, 0.303], ["Al", "4i", 0, 0.5, 0.1222]], "relaxed_in": "r²SCAN", "starting_structure": "a calculated one from the Alexandria database"}, "ground_state": {"method": "r²SCAN", "program": "dft", "energy_above_hull_meV_per_atom": 51, "magnetic_order": "none"}, "notes_on_the_results": {"notes": ["In 10²¹ V/m², Vzz comes out as +0.08 (asymmetry 0.00) at Y. That isn't given as a value, since it changes much with the k-points.", "At Cu, a coarser mesh of k-points changes the gradient by 17%.", "By Löwdin's projections, Cu's d orbitals hold 9.67 electrons, and dxy + dx²−y² − (dxz + dyz)/2 − dz² is −0.01, with z along the axis of Vzz. These counts move charge from anions to cations, so they compare only between sites with like neighbours, and to about 0.03 electron. A positive imbalance makes Vzz more positive, but uneven p orbitals, which aren't counted, often outweigh it.", "At Al1, Al2 and Al3, a coarser mesh of k-points may change the gradient by up to a quarter, or by 0.04 × 10²¹ V/m² where it is small."]}, "run_times": {"this_property": ["r²SCAN single point with electric field gradients (11 atoms, 968 k-points): 6 s on 16 vCPUs (AMD EPYC).", "r²SCAN single point with electric field gradients (11 atoms, 432 k-points): 10 s on 4 vCPUs (AMD EPYC).", "r²SCAN single point (11 atoms, 432 k-points): 15 s on 4 vCPUs (AMD EPYC).", "Together these used 3.3 vCPU-minutes."]}}